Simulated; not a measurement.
{"formula": "Tl3Dy2SbTe6", "space_group": "C2/m", "property": "band gap", "method": {"name": "HSE06, without phonons or spin–orbit coupling", "program": "our DFT code", "known_error": "We have no test on a narrow gap among heavy atoms with 4f electrons in the core, and in our tests on 56 compounds of Tl, Pb or Bi, HSE06 without spin–orbit coupling missed the measured gap by 0.5 eV on average, and was usually too wide."}, "notes": ["Real 4f levels can lie within the gap, and absorb light below it.", "Coordinates of k are in the reciprocal axes of the conventional cell.", "The remaining notes are on the crystal's structure and ground state.", "Dy is calculated as trivalent, with its 4f electrons held in the core, so their moment and levels are left out. Its PAW file is pslibrary's, regenerated with an added f projector that was set by agreement with VASP.", "The ground state's values with spin–orbit coupling are our DFT code's without it, plus the changes that VASP finds in r²SCAN, since our DFT code can't add it with our PAW files that hold 4f electrons in the core."], "caution": "Some of these results are doubtful; see the notes after them.", "values": {"band_gap_eV": 0.67, "gap_type": "indirect", "valence_top_at": "zone-boundary point k = (0, 0, 0.5)", "conduction_bottom_at": "zone-boundary point k = (0, 1, 0)", "least_direct_gap_eV": 1.26, "least_direct_gap_at": "zone-boundary point k = (0, 0, 0.5)", "band_gap_with_spin_orbit_eV": null}, "structure": {"cell": {"a": 7.655, "b": 13.268, "c": 8.399, "beta": 107.69}, "sites": [["Tl", "2a", 0, 0, 0], ["Tl", "4g", 0, 0.3309, 0], ["Dy", "4h", 0, 0.1664, 0.5], ["Sb", "2d", 0, 0.5, 0.5], ["Te", "4i", 0.2402, 0, 0.717], ["Te", "8j", 0.2373, 0.3339, 0.7142]], "relaxed_in": "r²SCAN+rVV10", "starting_structure": "a calculated one from the Alexandria database"}, "ground_state": {"method": "r²SCAN+rVV10", "program": "our DFT code", "energy_above_hull_meV_per_atom": 6, "band_gap_eV": 0.48, "band_gap_with_spin_orbit_eV": 0.28, "magnetic_order_without_4f_moments": "none"}, "notes_on_the_results": {"notes": ["The gap with spin–orbit coupling isn't calculated, since our PAW files with 4f electrons in the core are only scalar-relativistic. The change that VASP finds in the ground state's gap can't stand in for it, since that gap is closed or may be inverted.", "Spin–orbit coupling, which is left out, may narrow this gap, or close or invert one so narrow.", "The remaining notes are on the crystal's structure and ground state.", "The ground state's band edges weren't searched for again with spin–orbit coupling, so its gap with that may be too wide."]}, "run_times": {"this_property": ["Our DFT code, HSE06 single point with band energies (12 atoms, 36 k-points, bands at 3 k-points): 4.4 min on 16 vCPUs (Intel Xeon)."]}}